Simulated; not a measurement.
{"formula": "HfGeO4", "space_group": "I4_1/a", "property": "the elastic constants, and the bulk, shear and Young's moduli, in a hybrid", "method": {"name": "small strains in a hybrid, starting from the crystal as relaxed in r²SCAN0", "program": "dft", "run_in": "r²SCAN0", "as_run": ["The DFT code strained the relaxed crystal in r²SCAN0. Its stresses are corrected for a coarse k-mesh by runs of r²SCAN."], "in_general": "The crystal is strained slightly along each independent direction, in the hybrid that relaxed it and its own magnetic order. Each cell's atoms are relaxed on a coarse k-mesh, and r²SCAN's change of stress on a fine one corrects for that, except in a magnetic or correlated insulator, or where a strain nearly closes r²SCAN's gap. The moduli are Hill's means at 0 K. The DFT code relaxes the crystal and each strained cell's atoms, and gives the stresses. Our own scripts combine them and fit the constants."}, "notes": ["The DFT code strained the relaxed crystal in r²SCAN0. Its stresses are corrected for a coarse k-mesh by runs of r²SCAN."], "structure": {"origin_choice": 2, "cell": {"a": 4.829, "c": 10.451}, "sites": [["Hf", "4a", 0, 0.25, 0.125], ["Ge", "4b", 0, 0.25, 0.625], ["O", "16f", 0.171, 0.0175, 0.2933]], "relaxed_in": "r²SCAN0", "starting_structure": "a measured one from the Crystallography Open Database"}, "values": {"bulk_modulus_in_GPa": 255, "shear_modulus_in_GPa": 115, "Young's_modulus_in_GPa": 299}, "notes_on_the_results": {"notes": ["Elastic constants in GPa (atoms relaxed under strains of about 1%, x along a and y in the plane of a and b): C₁₁ = 473, C₁₂ = 195, C₁₃ = 154, C₃₃ = 370, C₄₄ = 94.2, C₆₆ = 127, C₁₆ = 25.4.", "A polycrystal, by Hill's mean: bulk modulus 255 GPa, shear modulus 115 GPa, Young's modulus 299 GPa, Poisson's ratio 0.30.", "Held at the hybrid's lattice and not its own, and with its atoms relaxed, r²SCAN gives a bulk modulus of 257 GPa and a shear modulus of 108 GPa."]}, "run_times": {"this_calculation": ["r²SCAN relaxation in a fixed cell for the elastic constants (12 atoms, 144 k-points, 3 steps): 11 s on 4 vCPUs (AMD EPYC).", "r²SCAN relaxation in a fixed cell for the elastic constants, 4 runs (12 atoms, 144 k-points, 5 steps): 8 to 15 s each on 16 vCPUs, summing to 45 s.", "r²SCAN0 relaxation in a fixed cell for the elastic constants, 4 runs (12 atoms, 32 k-points): from 13 s to 20 s (both of those: 4 steps) on 16 vCPUs, summing to 62 s.", "r²SCAN single point for the elastic constants, 8 runs (12 atoms): from 4 s (32 k-points) to 11 s (144 k-points) on 4 vCPUs (AMD EPYC), summing to 50 s.", "Together these used 33 vCPU-minutes."]}}